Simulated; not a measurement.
{"material": "amorphous As₁₁Te₅₉Se₃₀", "nominal_atomic_percent": {"As": 11.0, "Se": 30.0, "Te": 59.0}, "how_its_cells_were_made": "A learned potential (a NEP) cooled 6 melts of about 100 atoms (starting temperature 1200 K) at 0.7 K/ps, under 0.3 GPa, and another, PET-MAD, annealed them. VASP, in r²SCAN+rVV10 without spin, then relaxed each glass's atoms and volume at 0 K. The melts were cooled under a load, which was chosen to bring six trial glasses near their measured densities. So fast a quench leaves more disorder than a real glass has, and the composition may really crystallise or unmix.", "cell": "Number 1 of 6. One cell's values scatter about the glass's.", "atoms_in_the_cell": {"As": 10, "Se": 29, "Te": 57}, "structure": {"method": "A learned potential's quench, last relaxed in r²SCAN+rVV10 by our DFT code.", "cubic_cell_side_angstrom": 14.731, "positions_angstrom": {"As": [[0.86, 10.28, 1.03], [6.29, 3.75, 3.89], [6.31, 13.11, 3.48], [0.29, 3.23, 6.29], [12.61, 5.67, 6.26], [7.13, 14.5, 6.6], [1.38, 5.38, 14.33], [4.57, 6.91, 4.04], [2.27, 8.88, 8.37], [2.04, 7.14, 11.22]], "Se": [[3.45, 12.91, 10.87], [8.03, 8.28, 4.14], [1.9, 11.66, 14.12], [8.25, 14.1, 4.55], [2.42, 9.45, 10.71], [5.74, 8.34, 9.79], [4.3, 7.54, 8.12], [8.36, 3.0, 4.92], [13.37, 4.08, 4.63], [2.29, 4.13, 5.25], [0.88, 12.16, 2.51], [14.33, 5.05, 7.86], [3.11, 14.32, 5.42], [8.53, 6.32, 14.07], [5.92, 5.56, 5.48], [7.67, 2.13, 6.96], [9.47, 11.3, 6.67], [13.99, 5.41, 12.62], [7.38, 11.8, 1.89], [11.63, 3.85, 11.16], [13.79, 7.81, 5.85], [7.56, 4.7, 2.1], [9.25, 0.97, 1.26], [6.64, 9.04, 13.09], [14.34, 7.34, 11.23], [7.43, 2.61, 13.2], [2.61, 8.76, 1.88], [4.62, 1.19, 4.72], [2.5, 7.44, 13.57]], "Te": [[4.05, 3.65, 7.66], [9.46, 7.99, 6.26], [12.43, 6.02, 0.71], [2.95, 3.22, 12.58], [1.23, 14.18, 11.63], [11.84, 12.44, 3.45], [13.56, 2.5, 14.21], [8.47, 6.46, 10.34], [5.5, 0.65, 2.23], [0.75, 0.34, 4.52], [12.71, 12.45, 13.92], [11.02, 6.55, 3.08], [5.98, 3.34, 9.72], [3.06, 4.96, 1.75], [10.32, 9.49, 1.49], [12.92, 14.65, 2.21], [0.12, 13.55, 7.69], [8.92, 5.67, 7.73], [11.24, 9.93, 10.9], [3.54, 13.7, 0.91], [13.38, 9.99, 12.68], [14.26, 11.41, 4.57], [6.82, 7.94, 0.67], [13.04, 0.9, 8.2], [4.38, 10.29, 13.4], [2.96, 11.22, 7.46], [6.81, 12.12, 9.91], [1.33, 1.0, 0.19], [9.74, 2.67, 14.12], [7.58, 9.81, 8.55], [8.83, 0.91, 10.53], [2.21, 1.87, 8.7], [10.17, 12.06, 0.36], [10.92, 14.09, 12.06], [12.47, 9.08, 8.48], [4.9, 5.0, 11.65], [13.21, 1.08, 11.86], [12.62, 8.85, 3.73], [1.01, 3.52, 10.61], [0.38, 6.36, 1.86], [10.63, 7.87, 13.88], [6.09, 4.44, 14.61], [9.22, 13.53, 8.17], [5.13, 14.59, 11.73], [11.13, 0.13, 6.43], [12.03, 11.51, 7.24], [11.01, 1.77, 2.89], [5.67, 9.29, 4.68], [14.54, 12.36, 10.18], [1.74, 2.41, 2.61], [4.83, 10.12, 1.57], [2.53, 10.0, 4.97], [8.39, 12.05, 12.36], [11.12, 6.42, 10.95], [6.16, 13.24, 13.97], [2.27, 7.02, 5.36], [10.25, 2.89, 9.24]]}}, "density": {"method": "The volume that VASP's r²SCAN+rVV10 gave after the learned potential's quench.", "known_error": "It was about 4% under the measured density in 32 chalcogenide glasses and films.", "g_per_cm3": 5.36}, "thermal_conductivity": {"method": "Calculated by the harmonic theory of Allen and Feldman, in r²SCAN+rVV10 without spin, by our plane-wave PAW DFT code. That relaxed the cell's atoms again at its volume, to 0.003 eV/Å, and found its force constants by perturbation theory, at 300 eV and Γ. They were interpolated to 4×4×4 wavevectors. The long-ranged forces of the Born charges are left out in this cell, where the filled and empty levels at that k-point, which may be a defect's, lie within 0.5 eV, and the levels there are smeared by 0.05 eV. A mode's diffusivity sums its couplings to the others by the heat flux, and we gave that sum's delta function a Gaussian's standard deviation of 0.29 meV, which is four spacings of the lower half of the modes. The modes have Bose–Einstein statistics, and the structure is frozen at every temperature. Anharmonicity, the long free paths of sound waves, any electrons' heat and a film's interfaces are left out.", "known_error": "It usually reads low, and it failed its check on changes. For about 35 chalcogenide glasses and films at room temperature, it gave a median of about 0.75 of the measured value, and 0.6 to 1.15 for eight in ten. Most bulk selenides read about 0.7, as did Ge₂Sb₂Te₅, the best-measured film, while one laboratory's films and two Te-rich glasses mostly read high. It followed the changes among bulk Ge–Ga–Se glasses, but among like tellurides it did worse than assuming none. Other temperatures are unchecked, and many such glasses soften or crystallise below 600 K.", "at_300_k_w_per_m_k": 0.141, "along_x_y_and_z_at_300_k_w_per_m_k": [0.144, 0.138, 0.141], "by_temperature_w_per_m_k": {"100 K": 0.134, "150 K": 0.138, "200 K": 0.14, "250 K": 0.141, "300 K": 0.141, "400 K": 0.141, "500 K": 0.142, "600 K": 0.142}}, "run_times": ["r²SCAN+rVV10 relaxation, perturbation theory and Allen–Feldman sums in our DFT code (96 atoms): 1,292 s on 16 vCPUs (AMD EPYC)."]}